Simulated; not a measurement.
{"formula": "Th3NpN6", "space_group": "R-3", "property": "Bader charges", "method": {"name": "r²SCAN, with Bader's analysis of the density", "program": "our DFT code", "known_error": "In our tests on over 100 crystals, our DFT code's and VASP's mean charges of an element differed by 0.01 e in the median, and by about 0.3 e at most, in perchlorates, where our DFT code's match a calculation with all the electrons."}, "notes": ["A Bader charge is not an oxidation state: in a salt it's usually smaller, and in an alloy it also counts how the atoms share the space.", "Our own script averages the atoms' charges, and gives any maximum of the density on a bond between two like atoms of a non-metal or metalloid to those atoms.", "The values leave out spin–orbit coupling.", "The remaining notes are on the crystal's structure and ground state.", "A partly filled 5f shell has several states in r²SCAN, and a calculation can end in one that is up to 0.1 eV per atom above the lowest, with another gap and another ranking of the magnetic orders.", "The ground state's moments on neptunium are the spins alone, without the orbital moments that spin–orbit coupling brings. The real moments on neptunium, and their order, may be quite different, or they may vanish.", "r²SCAN puts the filled 5f levels of neptunium too high and the empty ones too low, so the real gap may be much wider than r²SCAN's.", "With spin–orbit coupling a gap in r²SCAN is usually too narrow, so it needn't be nearer the real one than the gap without.", "r²SCAN can choose the wrong magnetic order, or give one to a crystal that really has none."], "caution": "The crystal's structure or ground state is in some doubt; see the notes after the results.", "structure": {"cell": {"a": 10.056, "c": 11.686}, "sites": [["Th", "18f", 0.0377, 0.2661, 0.2103], ["Np", "3a", 0, 0, 0], ["Np", "3b", 0, 0, 0.5], ["N", "18f", 0.026, 0.179, 0.8813], ["N", "18f", 0.0332, 0.2062, 0.4092]], "relaxed_in": "r²SCAN", "starting_structure": "a calculated one from the Alexandria database"}, "values": {"mean_charges_e": {"Th": 2.47, "Np": 2.36, "N": -1.63}, "mean_basin_volumes_Å3": {"Th": 19.9, "Np": 15.2, "N": 16.0}}, "ground_state": {"method": "r²SCAN", "program": "our DFT code", "energy_above_hull_meV_per_atom": 0, "magnetic_order": "ferrimagnetic", "kind_of_order_is_decided_in_this_method": false}, "notes_on_the_results": {"notes": ["The remaining notes are on the crystal's structure and ground state.", "The magnetic order is undecided, since the lowest states are too close to rank with confidence."]}, "run_times": {"this_property": ["Our DFT code, r²SCAN single point with Bader charges (20 atoms, 128 k-points, spin-polarised): 38 s on 16 vCPUs (AMD EPYC)."]}}